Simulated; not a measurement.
{"formula": "K2AgPdF6", "space_group": "Fm-3m", "property": "Bader charges", "method": {"name": "r²SCAN, with Bader's analysis of the density", "program": "our DFT code", "known_error": "In our tests on over 100 crystals, our DFT code's and VASP's mean charges of an element differed by 0.01 e in the median, and by about 0.3 e at most, in perchlorates, where our DFT code's match a calculation with all the electrons."}, "notes": ["A Bader charge is not an oxidation state: in a salt it's usually smaller, and in an alloy it also counts how the atoms share the space.", "Our own script averages the atoms' charges, and gives any maximum of the density on a bond between two like atoms of a non-metal or metalloid to those atoms.", "Electrons between the atoms, as in an electride, count as an atom's unless the density has a maximum there.", "The remaining notes are on the crystal's structure and ground state.", "Without a U, r²SCAN can turn an insulating oxide or halide with moments into a metal.", "r²SCAN can give a metal moments that are too large, or that the real one lacks, and can choose the wrong order."], "caution": "The crystal's structure or ground state is in some doubt; see the notes after the results.", "values": {"mean_charges_e": {"K": 0.92, "Ag": 1.02, "Pd": 1.44, "F": -0.71}, "mean_basin_volumes_Å3": {"K": 20.5, "Ag": 15.7, "Pd": 12.7, "F": 15.0}}, "structure": {"cell": {"a": 8.601}, "sites": [["K", "8c", 0.25, 0.25, 0.25], ["Ag", "4a", 0, 0, 0], ["Pd", "4b", 0.5, 0.5, 0.5], ["F", "24e", 0.2605, 0, 0]], "relaxed_in": "r²SCAN", "starting_structure": "a calculated one from the Materials Project"}, "ground_state": {"method": "r²SCAN", "program": "our DFT code", "energy_above_hull_meV_per_atom": 13, "magnetic_order": "ferromagnetic"}, "notes_on_the_results": {"notes": ["The remaining notes are on the crystal's structure and ground state.", "The Pd ions lie on a symmetry axis and, by a rough count from the net moment, may have their d level partly filled. Uniform strains that split it led to no clearly lower state, but no run started from a Jahn–Teller distortion that alternates from ion to ion. So r²SCAN could have missed a gap that needs such a distortion, or an order of the orbitals or charges."]}, "run_times": {"this_property": ["Our DFT code, r²SCAN single point with Bader charges (10 atoms, 8×8×8 k-mesh, spin-polarised): 49 s on 4 vCPUs (Intel Xeon)."]}}